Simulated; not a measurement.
{"formula": "Y2AlSn2", "space_group": "Immm", "property": "relaxed structure and formation energy", "method": {"name": "r²SCAN", "program": "dft", "known_error": "On alloys and other crystals with few anions or none in our tests, it missed measured formation enthalpies by 0.05 eV per atom and volumes by 1.5% on average. Its competing phases and elements may have used any of our builds. Put on one zero, their energies agreed within 0.13 meV per atom in nine of ten, but about one magnetic run in fifty ended in another state."}, "notes": ["A learned potential took the relaxation's first steps, and DFT finished it. No distortion of lower symmetry was looked for, except any that an order of spins or orbitals brings, so the crystal may be unstable against one.", "The values with spin–orbit coupling rest on a further run, with no atom moved. All the others leave it out.", "The hull is built from a list of measured and predicted phases of these elements, in the same method. Most of those were relaxed by a learned potential and then loosely by DFT, which in a few left the potential's cell as it was.", "In our tests the cohesive energies of 22 transition metals missed by 0.4 eV per atom on average, and a compound carries its elements' errors in proportion.", "The states at the Fermi level are averaged over about 0.1 eV.", "The formation energy is relative to hcp Y (ferromagnetic in r²SCAN, unlike the real metal; the moments lower that metal by about 40 meV per Y atom), fcc Al and grey Sn.", "Our list of phases has no other structure of this formula, so none was compared.", "r²SCAN puts grey tin, the reference for Sn, about 0.1 eV per atom too far below white tin, the metal (against the real difference in Mehl et al., arXiv:2010.07168). So a metal's formation energy can be about 0.1 eV too high for each Sn atom, as our fit to measured intermetallics also finds, with a wide scatter. That changes its energy above the hull only where elemental Sn is a competing phase."], "structure": {"cell": {"a": 4.268, "b": 6.597, "c": 9.023}, "sites": [["Y", "4i", 0, 0, 0.2842], ["Al", "2b", 0, 0.5, 0.5], ["Sn", "4g", 0, 0.2797, 0]], "relaxed_in": "r²SCAN", "before_relaxation": {"source": "a guess, made by putting other elements into another crystal's structure, and relaxing or resizing it with learned potentials", "space_group": "Immm", "cell": {"a": 4.281, "b": 6.529, "c": 9.029}, "sites": [["Y", "4i", 0, 0, 0.2876], ["Al", "2b", 0, 0.5, 0.5], ["Sn", "4g", 0, 0.2789, 0]]}}, "values": {"formation_energy_eV_per_atom": -0.645, "energy_above_hull_meV_per_atom": 63, "cohesive_energy_eV_per_atom": 4.32, "band_gap_eV": 0.0, "states_at_fermi_level_per_eV_per_atom": 0.49, "unenhanced_sommerfeld_coefficient_mJ_per_K2_per_mol_of_atoms": 1.16, "density_g_per_cm3": 5.78, "volume_Å3_per_atom": 25.41, "magnetic_order": "none", "formation_energy_with_spin_orbit_eV_per_atom": -0.646, "band_gap_with_spin_orbit_eV": 0.0, "states_at_fermi_level_with_spin_orbit_per_eV_per_atom": 0.49, "dimensions_of_bonding": 3, "is_polar": false, "nearest_neighbours_Å": {"Al–Sn": 2.82, "Y–Sn": 3.16}, "neighbours": {"Y": "6 Sn (2 at 3.16 and 4 at 3.23 Å), 4 Al (2 at 3.34 and 2 at 3.83 Å) and 5 Y (1 at 3.89 and 4 at 3.98 Å)", "Al": "4 Sn at 2.82 Å and 8 Y (4 at 3.34 and 4 at 3.83 Å)", "Sn": "2 Al at 2.82 Å, 1 Sn at 2.91 Å and 6 Y (2 at 3.16 and 4 at 3.23 Å)"}, "lowest_mixture_of_other_formulas": [{"formula": "YSn", "space_group": "Cmcm", "share_of_atoms": 0.533, "formation_energy_eV_per_atom": -0.853, "structure_is_by_analogy": true}, {"formula": "YAl3", "space_group": "P6_3/mmc", "share_of_atoms": 0.267, "formation_energy_eV_per_atom": -0.468, "structure_is_from": "the Materials Project"}, {"formula": "YSn2", "space_group": "Cmcm", "share_of_atoms": 0.2, "formation_energy_eV_per_atom": -0.639, "structure_is_from": "the Materials Project"}], "energy_above_that_mixture_meV_per_atom": 63}, "notes_on_the_results": {"notes": ["The relaxed crystal is itself among the listed phases, one built by analogy with a form of Y₂AlSi₂.", "No lower state came from starting with parallel or opposed spins. The first, coarse run had moments, which died in the relaxation."]}, "run_times": {"relaxation_and_ground_state": ["The learned potential PET-MAD, first guess at the structure, which DFT may not use (5 atoms): 15 s on 4 vCPUs (Intel Xeon).", "r²SCAN single point, 9 runs: from 8 s (5 atoms, 288 k-points, light settings) to 17 s (10 atoms, 144 k-points, spin-polarised, light settings) on 4 vCPUs, summing to 1.8 min.", "r²SCAN single point, 2 runs (10 atoms, 144 k-points, spin-polarised, light settings): 6 to 7 s each on 16 vCPUs (AMD EPYC).", "r²SCAN relaxation, 3 runs (5 atoms, 5 steps): from 7 s to 12 s (both of those: 288 k-points, spin-polarised) on 16 vCPUs (AMD EPYC), summing to 29 s.", "r²SCAN single point with band energies (5 atoms, 360 k-points, bands at 286 k-points): 14 s on 4 vCPUs (AMD EPYC).", "r²SCAN single point with density of states (5 atoms, 256 k-points, 2,048-point k-mesh for the density of states): 11 s on 4 vCPUs (AMD EPYC).", "r²SCAN+SOC single point with density of states (5 atoms, 256 k-points, 2,048-point k-mesh for the density of states): 15 s on 16 vCPUs (AMD EPYC).", "Together these used 25 vCPU-minutes."]}}